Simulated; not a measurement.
{"formula": "RbMg4BiSb2", "space_group": "P4/mmm", "property": "refractive index and optical absorption", "method": {"name": "r²SCAN+rVV10 by independent particles, moved to HSE06's gap, without excitons, local fields, phonons or spin–orbit coupling", "program": "dft", "known_error": "In our tests on 54 crystals with direct gaps over 1.2 eV, it missed the refractive index measured below the gap by 3% on average, while Abbe numbers were about a quarter too high, and absorption near the edge was often only half the measured."}, "notes": ["If p, d or f levels of Bi and Sb form a band edge, spin–orbit coupling mixes them, which can brighten a weak or forbidden transition, though not one that parity forbids, and can shrink the spread between polarisations.", "The onsets share the error of HSE06's gap. In our tests on 56 compounds of Tl, Pb or Bi, HSE06 without spin–orbit coupling missed the measured gap by 0.5 eV on average, and was usually too wide.", "The remaining notes are on the crystal's structure and ground state.", "Without spin–orbit coupling, the gap in r²SCAN+rVV10 of a compound of Pb, Bi or Po can be far wider than the real one, as it is in PbTe and Bi₂Te₃.", "With spin–orbit coupling a gap in r²SCAN+rVV10 is usually too narrow, so it needn't be nearer the real one than the gap without."], "caution": "Some of these results are doubtful; see the notes after them.", "values": {"refractive_index_at_long_wavelengths": 2.98, "electronic_permittivity": 8.87, "refractive_index_at_589_nm": 3.64, "refractive_index_at_589_nm_by_polarisation": {"across c": 3.62, "along c": 3.69}, "birefringence_at_long_wavelengths": 0.049, "birefringence_at_589_nm": 0.068, "abbe_number": null, "onset_of_direct_absorption_at_1_per_μm_eV": 1.91, "onset_above_band_gap_eV": 0.87, "onset_of_direct_absorption_at_10_per_μm_eV": 2.53, "direct_absorption_at_589_nm_per_μm": 2.8, "efficiency_of_an_ideal_solar_cell_0.5_μm_thick_by_direct_absorption_percent": 12.1}, "structure": {"cell": {"a": 4.726, "c": 11.241}, "sites": [["Rb", "1a", 0, 0, 0], ["Mg", "4i", 0, 0.5, 0.3332], ["Bi", "1b", 0, 0, 0.5], ["Sb", "2h", 0.5, 0.5, 0.1963]], "relaxed_in": "r²SCAN+rVV10", "starting_structure": "a calculated one from the Open Quantum Materials Database"}, "ground_state": {"method": "r²SCAN+rVV10", "program": "dft", "energy_above_hull_meV_per_atom": 19, "magnetic_order": "none"}, "notes_on_the_results": {"notes": ["Every transition is moved up by 0.18 eV, which makes the least direct gap 1.56 eV, as in HSE06. The band gap in HSE06 is 1.04 eV, and without phonons nothing is absorbed between the two.", "The transition across r²SCAN+rVV10's least direct gap, at Γ, is weak: its Kane energy 2|p|²/m is 0.06 eV, as a mean over polarisations (0.00 across c and 0.19 along c). The first transition at that point whose mean Kane energy is 1 eV or more lies 0.32 eV higher.", "Direct absorption that is under 1 per μm, but can still matter in a thick piece, begins at the least direct gap of 1.56 eV.", "Some polarisation reaches 1 per μm at 1.88 eV, and at 2.02 eV all of them do, a spread of 0.15 eV. By axis, it is first reached at 2.02 eV across c and 1.88 eV along c.", "Up to 9 eV, the mean ε₂, smoothed by 0.1 eV, has a peak of 22 at 3.7 eV.", "Light of 589 nm lies above the direct gap, so the index there is the real part of a complex one, which we haven't tested and which can change fast with the wavelength. The mean index rises by 0.5597 from 656 to 486 nm, for an Abbe number of 4.7, which doesn't count, since the crystal absorbs at or near those wavelengths.", "Sunlight (AM1.5G) offers 46.2 mA/cm² above the band gap of 1.04 eV, of which a film 500 nm thick on a mirror, with no reflection at its front, absorbs 18.2 by direct transitions. With only the radiative loss of a perfect absorber with that gap, a film's efficiency would be 12.1%. With so indirect a gap a real film also absorbs with a phonon's help, as silicon does, and could be far more efficient.", "Spin–orbit coupling, which is left out, narrows the least direct gap by 0.28 eV, and may move the onsets by as much. The absorption at 589 nm could then be much stronger."]}, "run_times": {"this_property": ["HSE06 single point with band energies (8 atoms, 64 k-points, bands at 2 k-points): 19 s on 16 vCPUs (Intel Xeon).", "r²SCAN+rVV10 single point with independent-particle optics (8 atoms, 128 k-points, 92 bands, k·p interpolation between the k-points): 73 s on 4 vCPUs (Intel Xeon).", "r²SCAN+rVV10 single point with independent-particle optics (8 atoms, 128 k-points, 1 k-point for the optics, 14 empty bands): 24 s on 4 vCPUs (Intel Xeon).", "Together these used 12 vCPU-minutes."]}}